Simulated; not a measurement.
{"formula": "Y5PtCu2", "space_group": "I4/mcm", "property": "plasma frequency and Fermi velocity", "method": {"name": "r²SCAN", "program": "The DFT code and BoltzTraP2 26.3.1", "known_error": "In our tests on 28 metals, its plasma frequencies missed the measured ones by 13% in the median and were mostly too high, most of all in the magnets Fe and FeSn, at 1.7 and 2.6 times the measured."}, "notes": ["BoltzTraP2 interpolated the bands from 957 irreducible k-points. The sums over the Fermi surface are at 300 K, without spin–orbit coupling. The plasma frequency is Drude's, unscreened. All electrons are taken to have one mean free path λ, which isn't calculated. Correlations that make electrons heavier are left out.", "These are the figures of the magnetic order that is given, and can change much with that order."], "caution": "The crystal's structure or ground state is in some doubt; see the notes after the results.", "values": {"plasma_frequency_eV": 2.15, "rms_fermi_velocity_1e5_m_per_s": 2.11, "resistivity_times_mean_free_path_1e-16_ohm_m2": 24.5, "lowest_plasma_frequency_eV": 1.89, "highest_plasma_frequency_eV": 2.27, "resistivity_times_mean_free_path_along_best_axis_1e-16_ohm_m2": 22.2, "resistivity_times_mean_free_path_along_worst_axis_1e-16_ohm_m2": 31.0, "spin_polarisation_of_current_percent": -3}, "structure": {"cell": {"a": 7.055, "c": 15.437}, "sites": [["Y", "4c", 0, 0, 0], ["Y", "16l", 0.174, 0.674, 0.1503], ["Pt", "4a", 0, 0, 0.25], ["Cu", "8h", 0.3804, 0.8804, 0]], "relaxed_in": "r²SCAN", "starting_structure": "a calculated one from the Alexandria database"}, "ground_state": {"method": "r²SCAN", "program": "dft", "energy_above_hull_meV_per_atom": 41, "magnetic_order": "ferromagnetic", "kind_of_order_is_decided_in_this_method": false}, "notes_on_the_results": {"notes": ["The plasma frequency is 2.27 eV in the ab plane and 1.89 along c, with a root mean square of 2.15.", "The resistivity times λ is 22.2 × 10⁻¹⁶ Ω m² in the ab plane and 31.0 along c, with a harmonic mean of 24.5.", "The mean plasma frequency is 1.50 eV for the majority spin and 1.55 eV for the minority spin, which add in squares. In these sums the two spins have 0.58 and 0.38 states per eV and atom, with root-mean-square velocities of 1.89 and 2.41 × 10⁵ m/s. With one relaxation time, the current's spin polarisation is 3%, in favour of the minority spin.", "The remaining notes are on the crystal's structure and ground state.", "The magnetic order is undecided, since a rougher run with opposed spins, which are slight within the atomic spheres, ended near or below parallel spins and wasn't followed up. DFT often gives a metal weak moments that the real one lacks, so this one's may not be real."]}, "run_times": {"this_property": ["r²SCAN single point with band energies, 11 runs (16 atoms, 245 k-points, spin-polarised): from 33 s (bands at 27 k-points) to 2.5 min (bands at 320 k-points) on 16 vCPUs, summing to 14 min.", "BoltzTraP2, band interpolation and Boltzmann transport, 5 runs (16 atoms, 20 bands): from 5 s (27 irreducible k-points) to 17 s (957 irreducible k-points) on 4 vCPUs (AMD EPYC), summing to 39 s.", "Together these used 3.8 vCPU-hours."]}}